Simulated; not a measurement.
{"formula": "MgIn2Ga3", "space_group": "C2/c", "property": "relaxed structure and formation energy", "method": {"name": "r²SCAN", "program": "dft", "known_error": "On alloys and other crystals with few anions or none in our tests, it missed measured formation enthalpies by 0.05 eV per atom and volumes by 1.5% on average. Its competing phases and elements may have used any of our builds. Put on one zero, their energies agreed within 0.13 meV per atom in nine of ten, but about one magnetic run in fifty ended in another state."}, "notes": ["DFT took every step of the relaxation. No distortion of lower symmetry was looked for, except any that an order of spins or orbitals brings, so the crystal may be unstable against one.", "The hull is built from a list of measured and predicted phases of these elements, in the same method. Most of those were relaxed by a learned potential and then loosely by DFT, which in a few left the potential's cell as it was.", "The states at the Fermi level are averaged over about 0.1 eV.", "A label such as Ga1 counts that element's sites, in the structure's order.", "The formation energy is relative to hcp Mg, tetragonal In and α-Ga.", "Our list of phases has no other structure of this formula, so none was compared."], "caution": "Some of these results are doubtful; see the notes after them.", "structure": {"cell": {"a": 5.877, "b": 8.87, "c": 9.885, "beta": 98.41}, "sites": [["Mg", "4e", 0, 0.1232, 0.25], ["In", "8f", 0.2455, 0.108, 0.5831], ["Ga", "4e", 0, 0.6356, 0.25], ["Ga", "8f", 0.2464, 0.3569, 0.1035]], "relaxed_in": "r²SCAN", "before_relaxation": {"source": "a calculated one from the Alexandria database", "space_group": "C2/c", "cell": {"a": 6.279, "b": 8.756, "c": 9.705, "beta": 101.83}, "sites": [["Mg", "4e", 0, 0.1378, 0.25], ["In", "8f", 0.1616, 0.1285, 0.5946], ["Ga", "4e", 0, 0.6095, 0.25], ["Ga", "8f", 0.1645, 0.3786, 0.0704]]}}, "values": {"formation_energy_eV_per_atom": 0.03, "energy_above_hull_meV_per_atom": 110, "cohesive_energy_eV_per_atom": 2.47, "band_gap_eV": 0.0, "states_at_fermi_level_per_eV_per_atom": 0.37, "unenhanced_sommerfeld_coefficient_mJ_per_K2_per_mol_of_atoms": 0.87, "density_g_per_cm3": 6.03, "volume_Å3_per_atom": 21.24, "magnetic_order": "none", "dimensions_of_bonding": 3, "is_polar": false, "nearest_neighbours_Å": {"Ga–Ga": 2.75, "In–Ga": 2.9, "Mg–Ga": 2.94}, "neighbours": {"Mg": "6 Ga (2 at 2.94, 2 at 3.02 and 2 at 3.04 Å) and 6 In (2 at 3.12, 2 at 3.15 and 2 at 3.40 Å)", "In": "6 Ga at 2.90 to 3.27 Å, 1 In at 3.01 Å and 3 Mg (1 at 3.12, 1 at 3.15 and 1 at 3.40 Å)", "Ga1": "4 Ga (2 at 2.75 and 2 at 3.30 Å), 2 Mg at 2.94 Å and 4 In (2 at 2.98 and 2 at 3.27 Å)", "Ga2": "3 Ga (1 at 2.75, 1 at 2.79 and 1 at 3.30 Å), 4 In at 2.90 to 3.11 Å and 2 Mg at 3.02 and 3.04 Å"}, "lowest_mixture_of_other_formulas": [{"formula": "Mg2Ga5", "space_group": "I4/mmm", "share_of_atoms": 0.583, "formation_energy_eV_per_atom": -0.137, "structure_is_from": "the Materials Project"}, {"formula": "In", "share_of_atoms": 0.333}, {"formula": "Ga", "share_of_atoms": 0.083}], "energy_above_that_mixture_meV_per_atom": 110}, "notes_on_the_results": {"notes": ["The crystal's relaxation moved far from the starting structure.", "Started from a learned potential's guess instead, DFT relaxes the crystal into another form, which isn't clearly lower.", "No moments survive from a start with parallel spins."]}, "run_times": {"relaxation_and_ground_state": ["The learned potential PET-MAD, first guess at the structure, which DFT may not use (12 atoms): 15 s on 4 vCPUs (AMD EPYC).", "r²SCAN single point, 4 runs (12 atoms): from 13 s (128 k-points, light settings) to 19 s (45 k-points, spin-polarised) on 4 vCPUs (AMD EPYC), summing to 65 s.", "r²SCAN single point, 4 runs (12 atoms): from 9 s (147 k-points, spin-polarised, light settings) to 15 s (405 k-points) on 16 vCPUs (AMD EPYC), summing to 46 s.", "r²SCAN relaxation, 6 runs (12 atoms): from 11 s (75 k-points, 5 steps) to 71 s (405 k-points, 15 steps) on 16 vCPUs (AMD EPYC), summing to 3.2 min.", "r²SCAN single point with band energies (12 atoms, 180 k-points, bands at 262 k-points): 21 s on 16 vCPUs (AMD EPYC).", "Together these used 75 vCPU-minutes."]}}